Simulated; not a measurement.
{"formula": "C18H16N2S4", "space_group": "P2_1/c", "property": "spin–orbit splittings at the band edges", "method": {"name": "r²SCAN with spin–orbit coupling", "program": "dft", "known_error": "In our tests on 11 semiconductors with no atom heavier than tellurium, r²SCAN's split-off energies were typically 5% under the measured ones (in Carrier and Wei, arXiv:cond-mat/0403409), while its gaps are usually too narrow, and its spin splittings have had only one test against measurement (Sakano et al., arXiv:1205.3005)."}, "notes": ["The bands, and so the gap, were made self-consistent with spin–orbit coupling, with no atom moved.", "The crystal has an inversion, which with time reversal keeps every level twofold, so no band's spins are split.", "Coordinates of k are in the reciprocal axes of the conventional cell.", "The remaining notes are on the crystal's structure and ground state.", "In a crystal of molecules, the gap in r²SCAN+rVV10 was typically 35 to 45% narrower than by G₀W₀ in our tests."], "structure": {"cell": {"a": 10.74, "b": 4.801, "c": 16.396, "beta": 105.43}, "sites": [["C", "4e", 0.0658, 0.072, 0.0094], ["C", "4e", 0.1165, 0.6659, 0.7374], ["C", "4e", 0.1603, 0.5989, 0.4758], ["C", "4e", 0.1514, 0.6331, 0.1869], ["C", "4e", 0.2128, 0.5398, 0.8009], ["C", "4e", 0.2804, 0.557, 0.1977], ["C", "4e", 0.3014, 0.222, 0.4113], ["C", "4e", 0.343, 0.6184, 0.8113], ["C", "4e", 0.3779, 0.6809, 0.2603], ["H", "4e", 0.0159, 0.6113, 0.7285], ["H", "4e", 0.0553, 0.2219, 0.4799], ["H", "4e", 0.0758, 0.5314, 0.1389], ["H", "4e", 0.1039, 0.1, 0.0778], ["H", "4e", 0.1256, 0.6317, 0.4077], ["H", "4e", 0.1771, 0.6976, 0.0068], ["H", "4e", 0.3046, 0.1024, 0.6575], ["H", "4e", 0.4779, 0.6198, 0.2701], ["N", "4e", 0.1927, 0.1528, 0.3586], ["S", "4e", 0.3212, 0.0501, 0.9961], ["S", "4e", 0.4408, 0.0646, 0.395]], "relaxed_in": "r²SCAN+rVV10", "starting_structure": "a measured one from the Crystallography Open Database"}, "values": {"r²SCAN_gap_without_the_coupling_eV": 3.4, "r²SCAN_gap_with_the_coupling_eV": 3.4, "valence_top_at": "near k = (0.5, 0.42, 0)", "conduction_bottom_at": "Γ", "valence_spin_splitting_meV": 0, "valence_spin_splitting_coefficient_α_eV_Å": 0, "conduction_spin_splitting_meV": 0, "conduction_spin_splitting_coefficient_α_eV_Å": 0}, "ground_state": {"method": "r²SCAN+rVV10", "program": "dft", "energy_above_hull_meV_per_atom": 171, "magnetic_order": "none"}, "notes_on_the_results": {"notes": ["Without the coupling, neither edge is a threefold level that lies clear of the other bands, so no split-off energy is given.", "The remaining notes are on the crystal's structure and ground state.", "Its volume ends 6% smaller than in the measured structure from which it began. The calculation leaves out thermal and zero-point expansion."]}, "run_times": {"this_property": ["r²SCAN single point, 2 runs (80 atoms): 8 s (16 k-points) and 15 s (48 k-points) on 16 vCPUs.", "r²SCAN single point with band energies, 5 runs (80 atoms, 16 k-points): from 8 s (bands at 9 k-points) to 22 s (bands at 60 k-points) on 16 vCPUs (AMD EPYC), summing to 74 s.", "r²SCAN+SOC single point with band energies (80 atoms, 16 k-points, with a search for the band edges over many further k-points): 27 s on 16 vCPUs (AMD EPYC).", "Together these used 33 vCPU-minutes."]}}